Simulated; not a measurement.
{"material": "amorphous Ga₆₅Al₂₉Sn₆ oxide", "nominal_atomic_percent": {"Al": 11.46, "Ga": 25.69, "O": 60.47, "Sn": 2.37}, "how_its_cells_were_made": "The learned potential PET-MAD-S 1.6 cooled 6 melts of about 100 atoms (starting temperature 3100 to 3800 K) at 67 to 210 K/ps, with its pressure corrected to DFT's, to 45% of their starting temperature, and then to 300 K in a few ps. VASP, in r²SCAN+rVV10 without spin, then relaxed each glass's atoms and volume at 0 K. Springs kept the hot anions from pairing. So fast a quench leaves more disorder than a real glass has, and the composition may really crystallise or unmix.", "cell": "Number 5 of 6. One cell's values scatter about the glass's.", "atoms_in_the_cell": {"Al": 11, "Ga": 25, "O": 60, "Sn": 3}, "structure": {"method": "A learned potential's quench, last relaxed in r²SCAN+rVV10 by our DFT code.", "cubic_cell_side_angstrom": 10.502, "positions_angstrom": {"Al": [[6.76, 0.02, 4.36], [6.95, 8.95, 1.35], [7.91, 1.58, 1.67], [0.14, 7.97, 8.61], [5.14, 1.85, 2.5], [3.78, 9.94, 1.1], [8.38, 7.24, 3.8], [4.23, 4.51, 0.66], [6.1, 0.14, 7.25], [0.36, 0.66, 1.71], [7.93, 6.85, 9.78]], "Ga": [[1.72, 3.38, 2.87], [9.38, 2.66, 9.57], [2.6, 10.21, 3.64], [0.08, 6.49, 5.72], [4.12, 4.47, 3.88], [6.71, 7.68, 6.73], [9.29, 9.77, 10.19], [9.01, 9.16, 6.19], [5.64, 2.9, 5.71], [10.43, 5.51, 10.48], [9.87, 0.68, 4.3], [6.08, 2.37, 9.84], [1.28, 8.27, 0.86], [4.94, 7.4, 0.28], [7.36, 4.95, 1.72], [2.49, 6.7, 8.81], [7.21, 4.68, 7.84], [4.03, 3.94, 8.06], [9.05, 4.0, 3.78], [2.98, 9.5, 6.38], [0.86, 6.16, 3.17], [2.52, 2.22, 5.97], [0.41, 0.61, 7.62], [4.72, 8.15, 3.65], [3.82, 10.39, 8.86]], "O": [[4.64, 4.6, 5.69], [1.62, 1.99, 1.73], [9.71, 4.87, 5.58], [0.62, 6.17, 8.9], [10.16, 7.24, 4.01], [7.78, 10.34, 0.61], [4.29, 9.08, 10.12], [9.33, 7.85, 9.86], [6.27, 1.09, 5.74], [3.2, 4.36, 2.16], [0.33, 3.72, 10.31], [5.77, 3.97, 8.84], [3.95, 0.55, 2.52], [5.12, 6.99, 6.91], [2.5, 7.76, 7.08], [1.74, 6.06, 4.87], [5.25, 2.97, 3.82], [3.69, 6.17, 10.26], [2.54, 3.32, 4.47], [0.89, 0.18, 3.37], [1.69, 8.27, 9.58], [7.42, 6.46, 8.15], [3.13, 0.75, 10.39], [0.0, 9.54, 1.08], [0.09, 1.23, 10.3], [5.89, 9.07, 4.63], [2.95, 5.31, 7.62], [7.26, 3.62, 6.35], [0.87, 6.52, 1.35], [7.88, 3.29, 2.39], [6.69, 7.83, 10.46], [8.42, 10.09, 4.58], [0.21, 4.42, 2.91], [4.32, 6.38, 3.92], [10.18, 7.77, 6.91], [5.19, 2.74, 0.95], [4.6, 9.75, 7.28], [4.1, 2.46, 6.97], [9.43, 2.44, 4.8], [10.08, 9.72, 8.55], [2.85, 0.57, 5.28], [5.17, 8.65, 1.86], [2.22, 0.11, 7.84], [7.81, 2.36, 10.5], [1.01, 2.48, 7.03], [3.29, 3.59, 9.81], [8.54, 5.51, 0.31], [9.41, 1.24, 2.43], [8.92, 4.14, 8.4], [3.15, 8.68, 4.59], [9.28, 1.65, 7.95], [6.6, 0.85, 2.74], [8.05, 7.53, 5.49], [7.84, 8.15, 2.5], [2.55, 9.0, 1.93], [7.39, 9.39, 7.25], [8.03, 5.56, 3.36], [10.44, 10.4, 5.97], [5.69, 5.46, 1.15], [5.66, 0.95, 8.8]], "Sn": [[1.85, 2.31, 10.29], [9.53, 3.2, 6.66], [3.54, 6.4, 5.92]]}}, "density": {"method": "The volume that VASP's r²SCAN+rVV10 gave after the learned potential's quench.", "known_error": "It was 4% from the measured density (root mean square) in 45 oxide glasses and dense films.", "g_per_cm3": 4.81}, "thermal_conductivity": {"method": "Calculated by the harmonic theory of Allen and Feldman, in r²SCAN+rVV10 without spin, by our plane-wave PAW DFT code. That relaxed the cell's atoms again at its volume, to 0.003 eV/Å, and found its force constants by perturbation theory, at 500 eV and Γ. They were interpolated to 4×4×4 wavevectors, with the long-ranged forces of the Born charges. A mode's diffusivity sums its couplings to the others by the heat flux, and we gave that sum's delta function a Gaussian's standard deviation of 1.2 meV, which is four spacings of the lower half of the modes. The modes have Bose–Einstein statistics, and the structure is frozen at every temperature. Anharmonicity, the long free paths of sound waves, any electrons' heat and a film's interfaces are left out.", "known_error": "It usually reads low, and it failed its check on films. For about 55 bulk oxide glasses at room temperature, it gave a median 0.8 of the measured value, and 0.65 to 1.1 for eight in ten. About a quarter of those were measured as diffusivities, which we multiplied by our own heat capacities. For 19 oxide and nitride films the median was 0.8 too, but that range was 0.5 to 1.6, and it predicted the changes between one laboratory's films no better than assuming none. In–Zn and In–Ga–Zn oxides read 0.45 to 0.75, and no oxide of Hf or Zr could be checked. Other temperatures are nearly unchecked, and the cold values can be much lower still, as Si₃N₄'s was at 100 K.", "at_300_k_w_per_m_k": 0.94, "along_x_y_and_z_at_300_k_w_per_m_k": [0.876, 0.928, 1.02], "by_temperature_w_per_m_k": {"100 K": 0.472, "150 K": 0.658, "200 K": 0.786, "250 K": 0.876, "300 K": 0.94, "400 K": 1.02, "500 K": 1.06, "600 K": 1.09}}, "dielectric_response": {"method": "Perturbation theory in r²SCAN+rVV10 by our DFT code, on a shifted 2×2×2 mesh, with the ions' part from the harmonic modes at Γ. One soft mode can dominate that part in a cell.", "known_error": "These weren't themselves checked against measurements. In 356 oxide cells both constants were a median 2% above those of a method in VASP, whose static constant erred by about 25% against measured oxides. That one was 1.6 to 1.8 times too high for five of nine films with much La or Zr, and only 0.4 to 0.6 of the four highest measured constants, those of Nb₂O₅, SrTa₂O₆, LaLuO₃ and a bismuth borate.", "electronic_dielectric_constant": 3.43, "static_dielectric_constant": 9.94, "mean_born_charges_e": {"Al": 2.85, "Ga": 2.94, "O": -1.94, "Sn": 3.88}}, "notes_on_the_results": {"remarks": ["1 of the 6 melts showed Bragg peaks at first, and ended amorphous only when cooled again, faster."]}, "run_times": ["r²SCAN+rVV10 relaxation, perturbation theory with a field and Allen–Feldman sums in our DFT code (99 atoms): 464 s on 16 vCPUs (AMD EPYC)."]}